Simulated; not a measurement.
{"formula": "Ta2Pd3Se8", "space_group": "Pbam", "property": "point defect", "of": {"defect": "Ti on Ta's site"}, "method": {"name": "r²SCAN supercell at one k-point, searched from several starting structures in PBEsol, corrected for its size, and set against HSE06's band edges", "program": "VASP 6.6.1, with our DFT code for the band edges and the permittivity, and pydefect 0.10.1 for the correction", "known_error": "Twenty-four acceptors' levels were 0.26 eV from measured ones on average, and mostly too deep; formation energies were 0.5 eV off for Schottky and Frenkel pairs, nearly all in halides, and a like calculation of neutral oxygen vacancies was 0.8 eV off."}, "notes": ["Charges from +1 to −1 were calculated, in a supercell of 78 atoms whose images lie 10.7 Å apart. There, at one mean-value k-point, away from Γ, VASP relaxed eight defect structures with PBEsol, and then, with r²SCAN, the best at each charge that the defect held. A relaxation stops, often at its first step in the second functional, once it is predicted to gain under 4 meV more in the first or 8 meV in the second, and that gain is counted. One that runs out of steps may have up to 50 meV left. The size correction (after Kumagai and Oba) uses a static permittivity of 11.5 to 17.7 by axis.", "Where Ti has a partly filled d or f shell, its levels are less sure, since r²SCAN misplaces such a shell. This method has missed carriers that trap themselves on low-spin Co in its oxides, so it may miss one on Pd here, and a level near a band edge may in truth be deeper."], "caution": "Some of these results are doubtful; see the notes after them.", "structure": {"cell": {"a": 11.053, "b": 15.456, "c": 3.583}, "sites": [["Pd", "2a", 0, 0, 0], ["Pd", "4g", 0.1406, 0.2782, 0], ["Ta", "4h", 0.2007, 0.8769, 0.5], ["Se", "4g", 0.0322, 0.8434, 0], ["Se", "4g", 0.2223, 0.9996, 0], ["Se", "4h", 0.0679, 0.3759, 0.5], ["Se", "4h", 0.2334, 0.7134, 0.5]], "relaxed_in": "r²SCAN", "starting_structure": "a calculated one from the Materials Project"}, "values": {"host_band_gap_eV": 1.24, "stable_charges": [0, -1], "transition_levels": [{"charges": "0/-1", "above_valence_band_eV": 0.11, "below_conduction_band_eV": 1.12, "kind": "probably a shallow acceptor"}], "formation_energy_with_fermi_level_at_valence_band_top_eV": {"0": 0.79, "-1": 0.9}, "formation_energy_with_fermi_level_in_mid_gap_eV": 0.29, "growth_for_these_energies": {"favours_the_defect": "most", "chemical_potentials_from_elements_at_0_K_eV": {"Ti": -3.5, "Ta": -2.98}, "in_equilibrium_with": ["solid PdSe from the Materials Project", "solid PdSe₂ from the Materials Project", "solid TiSe₂ from the Materials Project"]}, "unpaired_electrons": {"0": 1, "-1": 0}}, "ground_state": {"method": "r²SCAN", "program": "our DFT code", "energy_above_hull_meV_per_atom": 0, "magnetic_order": "none"}, "notes_on_the_results": {"notes": ["Aligned by the mean electrostatic potential, HSE06's valence-band top lies 0.27 eV below r²SCAN's, and its conduction-band bottom 0.18 eV above r²SCAN's, whose gap is 0.79 eV with the supercell's settings. These values leave out spin–orbit coupling, which narrows the ground state's gap by 0.02 eV. Unless it is said below, a deep level stays put while those edges move, so its depth changes by that edge's shift.", "At a charge of 0 the hole has a wide orbital made of the band's own states, so that hole's energy is counted from the valence-band top, and moves with it from r²SCAN to HSE06.", "At a charge of −1, it has 6 Se at 2.52 to 2.62 Å and 2 Pd at 2.94 Å, where Ta had 6 Se at 2.55 to 2.64 Å and 2 Pd at 2.93 Å. At a charge of 0, with one unpaired electron, it has 6 Se at 2.54 to 2.62 Å and 2 Pd at 2.97 Å, where Ta had 6 Se at 2.55 to 2.64 Å and 2 Pd at 2.93 Å.", "With the Fermi level at the valence-band top, the formation energy is 0.83 eV at a charge of +1. By these runs that charge is never stable, and in a larger cell the defect may not keep it.", "With the Fermi level less than 0.33 eV below the conduction-band bottom its energy is below zero, so it would form until it had pushed the Fermi level back.", "The level (0/−1) is probably shallow, since nearly all of its depth is the correction for the cell's size. Only the nearest neighbours are listed, so longer bonds may be left out.", "The remaining notes are on the crystal's structure and ground state.", "At its size, the gap in r²SCAN is typically 20 to 40% too narrow, by our tests, and can be under half the real one."]}, "run_times": {"this_property": ["Our DFT code, r²SCAN single point (26 atoms, 20 k-points): 28 s on 4 vCPUs (AMD EPYC).", "Our DFT code, HSE06 single point with band energies (26 atoms, 24 k-points, bands at 5 k-points): 6.0 min on 32 vCPUs (AMD EPYC).", "Our DFT code, HSE06 single point (26 atoms, 24 k-points): 4.1 min on 32 vCPUs (AMD EPYC).", "Our DFT code, r²SCAN single point with band energies (26 atoms, 32 k-points, bands at 4 k-points): 44 s on 4 vCPUs (AMD EPYC).", "Our DFT code, r²SCAN DFPT Γ-point phonons, permittivity and Born charges with their ground state (26 atoms, 40 k-points, 144-point k-mesh for the density and further k-points of its own for the field's response): 18 s on one H100 GPU.", "pydefect, finite-size charge corrections, 8 runs: 2 to 3 s each on 4 vCPUs, summing to 18 s.", "Its runs, timed or not, include those on the perfect crystal, and any on an element, but not those behind its hull of competing phases."]}}